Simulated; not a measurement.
{"formula": "RbBe2MnCl8", "space_group": "P-1", "property": "band gap", "method": {"name": "HSE06, without phonons or spin–orbit coupling", "program": "dft", "known_error": "In our tests on 44 magnetic insulators of 3d metals, HSE06 missed the measured gap, mostly an edge of absorption, by 0.7 eV on average, and was usually too wide."}, "notes": ["The least direct gap is taken within one spin.", "HSE06's band edges were sought on its k-mesh, at points where the ground state's bands lie at or near their edges, and where its own levels pointed to a narrower gap. So a place that symmetry doesn't fix is usually taken from those bands, and is only rough.", "HSE06 can hold up moments and open a false gap in a compound that is really a metal, as many with one d electron or a mixed valence are.", "Coordinates of k are in the reciprocal axes of the conventional cell.", "The remaining notes are on the crystal's structure and ground state.", "r²SCAN+U+rVV10 can choose the wrong magnetic order, or give one to a crystal that really has none."], "caution": "The crystal's structure or ground state is in some doubt; see the notes after the results.", "values": {"band_gap_eV": 1.07, "gap_type": "indirect", "valence_top_at": "near k = (0.6, 0.32, 0.03)", "conduction_bottom_at": "near k = (0.11, 0.4, −0.1)", "least_direct_gap_eV": 1.21, "least_direct_gap_at": "near k = (0.21, 0.53, −0.11)", "sizes_of_the_largest_moments_within_atomic_spheres_μB": {"Mn": 3.83}}, "structure": {"cell": {"a": 5.896, "b": 5.905, "c": 9.326, "alpha": 74.77, "beta": 72.48, "gamma": 61.49}, "sites": [["Rb", "1a", 0, 0, 0], ["Be", "2i", 0.23, 0.2396, 0.2639], ["Mn", "1h", 0.5, 0.5, 0.5], ["Cl", "2i", 0.1251, 0.4543, 0.6583], ["Cl", "2i", 0.2167, 0.8959, 0.3305], ["Cl", "2i", 0.3129, 0.3254, 0.0439], ["Cl", "2i", 0.4645, 0.7697, 0.6582]], "relaxed_in": "r²SCAN+U+rVV10 (U = 1.7 eV on Mn)", "starting_structure": "a calculated one from the Alexandria database"}, "ground_state": {"method": "r²SCAN+U+rVV10", "program": "dft", "energy_above_hull_meV_per_atom": 56, "band_gap_eV": 0.25, "magnetic_order": "ferromagnetic", "kind_of_order_is_decided_in_this_method": false}, "notes_on_the_results": {"notes": ["Both edges belong to the majority spin.", "The remaining notes are on the crystal's structure and ground state.", "The crystal's relaxation moved far from the starting structure.", "The crystal's relaxation began in space group R-3 with 12 atoms in the primitive cell, and didn't keep that symmetry.", "The magnetic order is undecided, since the lowest states are too close to rank with confidence."]}, "run_times": {"this_property": ["HSE06 single point with band energies, 2 runs (12 atoms, 32 k-points, spin-polarised): 37 s (bands at 4 k-points) and 46 s (bands at 14 k-points) on 16 vCPUs (Intel Xeon)."]}}